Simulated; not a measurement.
{"formula": "PbZnSiO4", "space_group": "Pna2_1", "property": "Bader charges", "method": {"name": "r²SCAN, with Bader's analysis of the density", "program": "our DFT code", "known_error": "In our tests on over 100 crystals, our DFT code's and VASP's mean charges of an element differed by 0.01 e in the median, and by about 0.3 e at most, in perchlorates, where our DFT code's match a calculation with all the electrons."}, "notes": ["Sites are numbered by element in the order of the structure's list, and are given only where an element's atoms differ by 0.05 e or more.", "A Bader charge is not an oxidation state: in a salt it's usually smaller, and in an alloy it also counts how the atoms share the space.", "Our own script averages the atoms' charges, and gives any maximum of the density on a bond between two like atoms of a non-metal or metalloid to those atoms.", "The values leave out spin–orbit coupling.", "The remaining notes are on the crystal's structure and ground state.", "The gap in r²SCAN is typically 20 to 30% too narrow, by our tests.", "With spin–orbit coupling a gap in r²SCAN is usually too narrow, so it needn't be nearer the real one than the gap without."], "caution": "The crystal's structure or ground state is in some doubt; see the notes after the results.", "values": {"mean_charges_e": {"Pb": 1.44, "Zn": 1.36, "Si": 3.3, "O": -1.53}, "charges_of_unlike_sites_e": {"O1": -1.5, "O2": -1.52, "O3": -1.53, "O4": -1.55, "O5": -1.54, "O6": -1.53, "O7": -1.51, "O8": -1.52}, "mean_basin_volumes_Å3": {"Pb": 23.6, "Zn": 10.7, "Si": 2.8, "O": 15.5}}, "structure": {"cell": {"a": 8.253, "b": 18.969, "c": 5.058}, "sites": [["Pb", "4a", 0.0361, 0.2307, 0], ["Pb", "4a", 0.1492, 0.4415, 0.0267], ["Zn", "4a", 0.0003, 0.0574, 0.4716], ["Zn", "4a", 0.1796, 0.6561, 0.9696], ["Si", "4a", 0.1986, 0.3226, 0.4735], ["Si", "4a", 0.2306, 0.0729, 0.9623], ["O", "4a", 0.036, 0.3544, 0.3223], ["O", "4a", 0.0698, 0.0351, 0.8331], ["O", "4a", 0.1107, 0.5254, 0.3993], ["O", "4a", 0.1507, 0.8714, 0.8886], ["O", "4a", 0.1696, 0.3191, 0.7894], ["O", "4a", 0.2016, 0.0804, 0.2812], ["O", "4a", 0.2196, 0.2433, 0.3455], ["O", "4a", 0.2486, 0.1519, 0.8353]], "relaxed_in": "r²SCAN", "starting_structure": "a measured one from the Crystallography Open Database"}, "ground_state": {"method": "r²SCAN", "program": "our DFT code", "energy_above_hull_meV_per_atom": 0, "magnetic_order": "none"}, "notes_on_the_results": {"notes": ["The remaining notes are on the crystal's structure and ground state.", "The ground state's band edges weren't searched for again with spin–orbit coupling, so its gap with that may be too wide."]}, "run_times": {"this_property": ["Our DFT code, r²SCAN single point with Bader charges (56 atoms, 48 k-points): 74 s on 16 vCPUs (AMD EPYC)."]}}